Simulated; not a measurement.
{"formula": "Sc6Sb5As", "space_group": "C2/m", "property": "band gap", "method": {"name": "HSE06, without phonons or spin–orbit coupling, but for the values that name the coupling", "program": "dft", "known_error": "In our tests HSE06 closed several narrow gaps, of up to 0.3 eV, and an optical one of 0.75 eV. A zero can also be false where the real crystal has a lower symmetry."}, "values": {"band_gap_eV": 0.0, "band_gap_with_spin_orbit_eV": 0.0}, "structure": {"cell": {"a": 7.125, "b": 12.324, "c": 7.126, "beta": 109.48}, "sites": [["Sc", "4i", 0.2623, 0, 0.7462], ["Sc", "8j", 0.2401, 0.3399, 0.7409], ["Sb", "2a", 0, 0, 0], ["Sb", "4g", 0, 0.3286, 0], ["Sb", "4h", 0, 0.1656, 0.5], ["As", "2d", 0, 0.5, 0.5]], "relaxed_in": "r²SCAN", "starting_structure": "a calculated one from the Alexandria database"}, "ground_state": {"method": "r²SCAN", "program": "dft", "energy_above_hull_meV_per_atom": 16, "band_gap_eV": 0.0, "band_gap_with_spin_orbit_eV": 0.0, "magnetic_order": "none"}, "notes_on_the_results": {"notes": ["When HSE06 is made self-consistent with spin–orbit coupling, there is still no gap."]}, "run_times": {"this_property": ["HSE06 single point with band energies (12 atoms, 63 k-points, bands at 4 k-points): 35 s on 16 vCPUs (AMD EPYC).", "r²SCAN+SOC single point with band energies (12 atoms, 96 k-points, with a search for the band edges over many further k-points): 22 s on 16 vCPUs (AMD EPYC).", "HSE06+SOC single point with band energies (12 atoms, 63 k-points, bands at 2 k-points): 3.7 min on 32 vCPUs (AMD EPYC).", "Together these used 2.2 vCPU-hours."]}}